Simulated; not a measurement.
{"material": "AuPb₂ on Ge(111)", "family": "metallic compounds on silicon and germanium", "design": {"semiconductor": "Ge", "face": "(111)", "contact": "AuPb2"}, "name": "AuPb₂ on Ge(111)", "semiconductor": "Ge", "semiconductor_face": "(111)", "contact": "AuPb2", "contact_structure": "relaxed from COD 9009123", "contact_space_group": "I4/mcm", "spin": "none, so any magnetic order is left out", "terminating_element": null, "segregated_element": null, "method": "Periodic cells of alternating semiconductor and contact, each with two interfaces and its own orientation of the contact, which takes the strain. The learned potential PET-MAD chose each cell's endings and arrangement. Our DFT code then relaxed all but the semiconductor's middle in r²SCAN (PAW, 480 eV). That build's own runs of the bulk crystals set its energies and levels against tables of the crystals' lattices, energies of formation and HSE06 band edges. Those tables and the comparison with measurements were made beforehand, with older builds of our DFT code. The potential searched cell 3 twice, on slabs with 6 and with 12 Å of the contact, and the first structure was kept unless the second was over 0.02 J/m² lower by that potential. A barrier joins r²SCAN's Fermi level to the bulk's HSE06 band edges through the electrostatic potential in that middle, with spin–orbit coupling in the valence edge. It and the interface energy are means of the cell's two interfaces. The interface energy is against the bulk semiconductor and the strained contact, whose strain energy is the learned potential's, at the chemical potentials given, which are in the middle of any range that is left free, and against the pure element for any added atoms. That with no reservoir has each cell at the potentials that favour it least, of those that the two crystals allow. A relaxation has settled once its forces are under 0.12 eV/Å and the next step promises under 0.03 eV, or once they are under 0.35 eV/Å and two steps have gained under 0.03 eV.", "check_against_measurements": {"summary": "This method failed its comparison with measurements on such contacts. Against published barriers of 12 compound contacts on Si and Ge, half of them sputtered nitrides and most with one reading, it was 0.30 eV off (root mean square). The difference between two contacts was 0.36 eV off, which is worse than the 0.26 eV of predicting none, and had the right sign in only 7 of 18 pairs that differ by 0.2 eV or more. Three of the nitrides, including the worst miss, had an amorphous layer at the interface, which the calculation lacks, but it fails without them too. SiGe and interface energies are unchecked. So these values are this method's, and aren't known to be a real contact's.", "properties": {}}, "known_limit": "In the comparison with measurements, six of the seven contacts on Ge whose electron barriers were calculated under 0.35 eV measure 0.49 to 0.60 eV. So a low calculated electron barrier on Ge, or a high one for holes, is probably not a real contact's.", "notes": ["every interface is clean and at 0 K; the search lets the outer 3 to 4 Å of each crystal mix, which for a reactive metal can take up most or all of the contact, as that may be only 11 Å thick", "the search is short and can miss the lowest arrangement, and the barriers have no image lowering or band bending", "the k-mesh is shifted to leave out the zone's centre, so states at a band's very edge aren't sampled; a negative barrier means that the Fermi level lies in the band, and its size is rough", "VASP supplied the band edges' small steps from the k-mesh to the true extrema, and the spin–orbit shift"], "caution": "Some of these results are doubtful; see the notes after them.", "electron_barrier_eV": 0.69, "hole_barrier_eV": -0.04, "hse06_band_gap_eV": 0.65, "interface_energy_J_per_m2": 0.54, "interface_energy_with_no_reservoir_J_per_m2": 0.56, "values_are": "means over the cells", "cells_without_a_result": 0, "barrier_standard_error_eV": 0.08, "barrier_standard_error_is": "from the 0.14 eV by which such a contact's cells usually scatter", "chemical_potentials_against_the_elements_eV": {"Ge": 0.0, "Au": -0.12, "Pb": -0.06}, "cells": [{"contact_face": "(101)", "contact_strains_percent": [-0.1, -6.0], "area_angstrom2": 97.6, "formula": "Au23Ge112Pb42", "electron_barrier_eV": 0.7, "hole_barrier_eV": -0.04, "interface_energy_J_per_m2": 0.53, "k_mesh": [4, 2, 1], "largest_force_eV_per_angstrom": 0.07, "relaxation_settled": true, "thickest_mixed_layer_angstrom": 0.0, "contact_atoms": 65, "contact_atoms_over_3.6_angstrom_from_the_semiconductors": 46, "structure_from_the_learned_potential": {"lattice_angstrom": [[0.0, 6.951, 0.0], [-14.047, -3.476, 0.0], [-2.77, -0.827, 44.075]], "species": ["Pb", "Pb", "Pb", "Au", "Au", "Au", "Pb", "Pb", "Pb", "Pb", "Pb", "Au", "Pb", "Au", "Pb", "Pb", "Au", "Pb", "Au", "Ge", "Ge", "Ge", "Ge", "Ge", "Ge", "Ge", "Ge", "Ge", "Ge", "Ge", "Ge", "Ge", "Ge", "Ge", "Ge", "Ge", "Ge", "Ge", "Ge", "Ge", "Ge", "Ge", "Ge", "Ge", "Ge", "Ge", "Ge", "Ge", "Ge", "Ge", "Ge", "Ge", "Ge", "Ge", "Ge", "Ge", "Ge", "Ge", "Ge", "Ge", "Ge", "Ge", "Ge", "Ge", "Ge", "Ge", "Ge", "Ge", "Ge", "Ge", "Ge", "Ge", "Ge", "Ge", "Ge", "Ge", "Ge", "Ge", "Ge", "Ge", "Ge", "Ge", "Ge", "Ge", "Ge", "Ge", "Ge", "Ge", "Ge", "Ge", "Ge", "Ge", "Ge", "Ge", "Ge", "Ge", "Ge", "Ge", "Ge", "Ge", "Ge", "Ge", "Ge", "Ge", "Ge", "Ge", "Ge", "Ge", "Ge", "Ge", "Ge", "Ge", "Ge", "Ge", "Ge", "Ge", "Ge", "Ge", "Ge", "Ge", "Ge", "Ge", "Ge", "Ge", "Ge", "Ge", "Ge", "Ge", "Ge", "Ge", "Ge", "Au", "Au", "Au", "Pb", "Pb", "Pb", "Au", "Pb", "Pb", "Pb", "Pb", "Pb", "Pb", "Au", "Au", "Au", "Pb", "Pb", "Pb", "Pb", "Pb", "Pb", "Au", "Au", "Au", "Pb", "Pb", "Pb", "Pb", "Pb", "Pb", "Au", "Au", "Au", "Pb", "Pb", "Pb", "Pb", "Pb", "Pb", "Au", "Au", "Au", "Pb", "Pb", "Pb"], "cartesian_positions_angstrom": [[-7.384, 4.896, -17.63], [-12.083, 1.334, -17.43], [-2.654, 1.517, -17.452], [-10.217, -1.119, -17.25], [-5.469, 2.396, -17.182], [-0.933, 5.859, -16.909], [-8.378, 1.268, -17.079], [-13.098, -2.231, -17.06], [-3.872, 5.021, -16.734], [-10.268, 3.491, -15.32], [-5.735, 0.25, -14.907], [-12.819, 2.376, -14.564], [-12.618, -0.552, -14.403], [-3.904, 2.481, -14.564], [-6.491, 3.952, -14.58], [-1.554, 4.352, -14.502], [-9.655, -0.766, -14.479], [-1.353, 0.786, -14.413], [-8.229, 1.654, -14.241], [-12.127, 2.342, -12.094], [-6.04, -1.142, -12.073], [-4.007, 2.332, -12.026], [0.008, 2.304, -11.887], [-2.001, 5.81, -11.978], [-9.954, -1.093, -12.015], [-8.036, 2.274, -11.843], [-10.081, 3.501, -11.201], [-11.997, 0.04, -11.099], [-4.039, -0.004, -11.155], [-2.015, 3.487, -11.067], [-6.007, 3.506, -11.102], [-0.005, -0.013, -11.033], [-7.979, -0.032, -11.007], [-10.05, 3.484, -8.694], [-4.004, -0.003, -8.665], [-12.02, 0.019, -8.624], [-2.009, 3.473, -8.605], [-6.009, 3.469, -8.628], [-14.04, 3.473, -8.583], [-8.013, -0.019, -8.567], [-12.029, -2.305, -7.792], [-10.02, 1.179, -7.792], [-14.04, 1.152, -7.783], [-2.011, 1.152, -7.785], [-4.015, 4.642, -7.788], [-8.033, 4.607, -7.793], [-6.0, 1.151, -7.787], [-8.027, 4.634, -5.325], [-4.013, 4.634, -5.325], [-6.02, 1.158, -5.325], [0.0, 4.634, -5.325], [-2.007, 1.158, -5.325], [-10.033, 1.158, -5.325], [-12.04, -2.317, -5.325], [-6.02, -1.158, -4.506], [-2.007, 5.793, -4.506], [-4.013, 2.317, -4.506], [-12.04, 2.317, -4.506], [0.0, 2.317, -4.506], [-8.027, 2.317, -4.506], [-10.033, -1.158, -4.506], [-6.02, -1.158, -2.048], [-2.007, 5.793, -2.048], [-4.013, 2.317, -2.048], [-12.04, 2.317, -2.048], [0.0, 2.317, -2.048], [-8.027, 2.317, -2.048], [-10.033, -1.158, -2.048], [-4.013, 0.0, -1.229], [0.0, 6.951, -1.229], [-2.007, 3.476, -1.229], [-10.033, 3.476, -1.229], [-12.04, 0.0, -1.229], [-6.02, 3.476, -1.229], [-8.027, 0.0, -1.229], [-4.013, 0.0, 1.229], [0.0, 6.951, 1.229], [-2.007, 3.476, 1.229], [-10.033, 3.476, 1.229], [-12.04, 0.0, 1.229], [-6.02, 3.476, 1.229], [-8.027, 0.0, 1.229], [-2.007, 1.158, 2.048], [-12.04, -2.317, 2.048], [0.0, 4.634, 2.048], [-8.027, 4.634, 2.048], [-10.033, 1.158, 2.048], [-4.013, 4.634, 2.048], [-6.02, 1.158, 2.048], [-2.007, 1.158, 4.506], [-12.04, -2.317, 4.506], [0.0, 4.634, 4.506], [-8.027, 4.634, 4.506], [-10.033, 1.158, 4.506], [-4.013, 4.634, 4.506], [-6.02, 1.158, 4.506], [0.0, 2.317, 5.325], [-10.033, -1.158, 5.325], [-12.04, 2.317, 5.325], [-6.02, -1.158, 5.325], [-8.027, 2.317, 5.325], [-2.007, 5.793, 5.325], [-4.013, 2.317, 5.325], [-4.026, 2.315, 7.775], [-2.003, 5.808, 7.775], [-6.038, -1.177, 7.78], [-14.047, -1.156, 7.787], [-12.038, 2.317, 7.794], [-10.043, -1.164, 7.8], [-8.031, 2.329, 7.807], [-4.036, -0.011, 8.571], [-2.017, 3.489, 8.573], [-8.033, 0.004, 8.614], [-12.048, 0.003, 8.637], [-6.008, 3.468, 8.666], [-14.041, 3.48, 8.641], [-10.048, 3.475, 8.681], [-4.075, -0.011, 11.013], [-2.001, 3.519, 11.017], [-8.034, 0.016, 11.074], [-12.033, 0.017, 11.109], [-0.017, 0.007, 11.122], [-5.957, 3.442, 11.162], [-10.061, 3.465, 11.18], [-2.097, 1.192, 11.808], [-8.001, 4.627, 11.902], [-3.92, 4.689, 12.03], [-0.013, 4.604, 12.006], [-6.025, 1.091, 12.056], [-10.03, 1.123, 12.037], [-12.075, -2.269, 12.068], [-2.797, 1.061, 14.218], [-7.784, 4.51, 14.366], [-3.332, 5.118, 14.534], [-5.253, 2.939, 14.589], [-9.806, -0.357, 14.565], [-0.349, 6.415, 14.531], [-12.26, -1.944, 14.594], [-0.796, 3.132, 14.561], [-5.852, -0.27, 14.804], [-10.238, 2.931, 15.113], [-12.367, 0.628, 16.72], [-3.066, 0.454, 16.985], [-7.723, 3.966, 17.159], [-1.292, 4.84, 16.943], [-5.881, 1.482, 17.258], [-10.803, -1.962, 17.258], [-4.118, 4.076, 17.581], [-8.711, 0.624, 17.496], [-13.591, -2.857, 17.571], [-1.372, 2.781, 19.19], [-5.98, -0.746, 19.313], [-10.697, 2.695, 19.198], [-13.634, 1.8, 19.434], [-4.233, 1.848, 19.728], [-8.97, -1.576, 19.555], [-2.416, 6.23, 20.104], [-7.073, 2.728, 20.173], [-11.836, -0.681, 19.96], [-13.597, -2.937, 21.601], [-4.271, 4.069, 21.816], [-8.957, 0.556, 21.712], [-11.822, 1.564, 22.026], [-2.452, 1.562, 22.088], [-7.129, 5.063, 22.04], [-0.616, 4.046, 22.311], [-5.332, 0.58, 22.518], [-9.981, 4.035, 22.311], [-11.838, -0.77, 23.926], [-2.46, 6.203, 23.994], [-7.121, 2.851, 24.135], [-9.997, 1.876, 24.438], [-0.614, 1.804, 24.375], [-5.296, 5.339, 24.666], [-12.966, 2.66, 24.862], [-3.53, 2.824, 24.977], [-8.212, -0.694, 24.849]]}, "structure_relaxed_in_r2scan": {"lattice_angstrom": [[0.0, 6.951, 0.0], [-14.047, -3.476, 0.0], [-2.501, -0.793, 43.981]], "species": ["Pb", "Pb", "Pb", "Au", "Au", "Au", "Pb", "Pb", "Pb", "Pb", "Pb", "Au", "Pb", "Au", "Pb", "Pb", "Au", "Pb", "Au", "Ge", "Ge", "Ge", "Ge", "Ge", "Ge", "Ge", "Ge", "Ge", "Ge", "Ge", "Ge", "Ge", "Ge", "Ge", "Ge", "Ge", "Ge", "Ge", "Ge", "Ge", "Ge", "Ge", "Ge", "Ge", "Ge", "Ge", "Ge", "Ge", "Ge", "Ge", "Ge", "Ge", "Ge", "Ge", "Ge", "Ge", "Ge", "Ge", "Ge", "Ge", "Ge", "Ge", "Ge", "Ge", "Ge", "Ge", "Ge", "Ge", "Ge", "Ge", "Ge", "Ge", "Ge", "Ge", "Ge", "Ge", "Ge", "Ge", "Ge", "Ge", "Ge", "Ge", "Ge", "Ge", "Ge", "Ge", "Ge", "Ge", "Ge", "Ge", "Ge", "Ge", "Ge", "Ge", "Ge", "Ge", "Ge", "Ge", "Ge", "Ge", "Ge", "Ge", "Ge", "Ge", "Ge", "Ge", "Ge", "Ge", "Ge", "Ge", "Ge", "Ge", "Ge", "Ge", "Ge", "Ge", "Ge", "Ge", "Ge", "Ge", "Ge", "Ge", "Ge", "Ge", "Ge", "Ge", "Ge", "Ge", "Ge", "Ge", "Ge", "Au", "Au", "Au", "Pb", "Pb", "Pb", "Au", "Pb", "Pb", "Pb", "Pb", "Pb", "Pb", "Au", "Au", "Au", "Pb", "Pb", "Pb", "Pb", "Pb", "Pb", "Au", "Au", "Au", "Pb", "Pb", "Pb", "Pb", "Pb", "Pb", "Au", "Au", "Au", "Pb", "Pb", "Pb", "Pb", "Pb", "Pb", "Au", "Au", "Au", "Pb", "Pb", "Pb"], "cartesian_positions_angstrom": [[-7.459, 4.866, -17.52], [-12.12, 1.316, -17.377], [-2.746, 1.53, -17.335], [-10.229, -1.124, -17.199], [-5.482, 2.444, -17.088], [-0.878, 5.798, -16.88], [-8.397, 1.281, -17.06], [-13.112, -2.225, -16.936], [-3.856, 5.102, -16.66], [-10.337, 3.416, -15.277], [-5.857, 0.102, -14.77], [-12.912, 2.388, -14.49], [-12.487, -0.52, -14.352], [-4.012, 2.376, -14.509], [-6.521, 3.874, -14.482], [-1.525, 4.243, -14.485], [-9.593, -0.867, -14.456], [-1.398, 0.717, -14.362], [-8.262, 1.606, -14.188], [-12.114, 2.367, -12.06], [-6.007, -1.1, -11.985], [-4.009, 2.374, -11.988], [0.025, 2.336, -11.873], [-2.003, 5.861, -11.946], [-9.955, -1.074, -11.977], [-8.019, 2.33, -11.802], [-10.079, 3.519, -11.179], [-11.993, 0.064, -11.074], [-4.02, 0.043, -11.107], [-2.003, 3.518, -11.08], [-5.991, 3.532, -11.059], [0.006, 0.008, -11.028], [-7.972, 0.003, -11.004], [-10.047, 3.487, -8.672], [-4.003, 0.014, -8.63], [-12.018, 0.021, -8.603], [-2.002, 3.49, -8.602], [-6.015, 3.487, -8.595], [-14.044, 3.486, -8.572], [-8.016, -0.005, -8.56], [-12.029, -2.308, -7.793], [-10.02, 1.178, -7.788], [-14.036, 1.159, -7.785], [-2.009, 1.164, -7.787], [-4.009, 4.648, -7.788], [-8.039, 4.618, -7.789], [-6.006, 1.159, -7.785], [-8.027, 4.634, -5.325], [-4.013, 4.634, -5.325], [-6.02, 1.158, -5.325], [0.0, 4.634, -5.325], [-2.007, 1.158, -5.325], [-10.033, 1.158, -5.325], [-12.04, -2.317, -5.325], [-6.02, -1.158, -4.506], [-2.007, 5.793, -4.506], [-4.013, 2.317, -4.506], [-12.04, 2.317, -4.506], [0.0, 2.317, -4.506], [-8.027, 2.317, -4.506], [-10.033, -1.158, -4.506], [-6.02, -1.158, -2.048], [-2.007, 5.793, -2.048], [-4.013, 2.317, -2.048], [-12.04, 2.317, -2.048], [0.0, 2.317, -2.048], [-8.027, 2.317, -2.048], [-10.033, -1.158, -2.048], [-4.013, 0.0, -1.229], [0.0, 6.951, -1.229], [-2.007, 3.476, -1.229], [-10.033, 3.476, -1.229], [-12.04, 0.0, -1.229], [-6.02, 3.476, -1.229], [-8.027, 0.0, -1.229], [-4.013, 0.0, 1.229], [0.0, 6.951, 1.229], [-2.007, 3.476, 1.229], [-10.033, 3.476, 1.229], [-12.04, 0.0, 1.229], [-6.02, 3.476, 1.229], [-8.027, 0.0, 1.229], [-2.007, 1.158, 2.048], [-12.04, -2.317, 2.048], [0.0, 4.634, 2.048], [-8.027, 4.634, 2.048], [-10.033, 1.158, 2.048], [-4.013, 4.634, 2.048], [-6.02, 1.158, 2.048], [-2.007, 1.158, 4.506], [-12.04, -2.317, 4.506], [0.0, 4.634, 4.506], [-8.027, 4.634, 4.506], [-10.033, 1.158, 4.506], [-4.013, 4.634, 4.506], [-6.02, 1.158, 4.506], [0.0, 2.317, 5.325], [-10.033, -1.158, 5.325], [-12.04, 2.317, 5.325], [-6.02, -1.158, 5.325], [-8.027, 2.317, 5.325], [-2.007, 5.793, 5.325], [-4.013, 2.317, 5.325], [-4.018, 2.317, 7.776], [-2.008, 5.802, 7.779], [-6.031, -1.171, 7.779], [-14.042, -1.152, 7.784], [-12.033, 2.319, 7.794], [-10.036, -1.161, 7.808], [-8.029, 2.327, 7.807], [-4.032, -0.01, 8.567], [-2.01, 3.476, 8.568], [-8.021, -0.0, 8.609], [-12.046, 0.001, 8.622], [-6.008, 3.466, 8.629], [-14.043, 3.476, 8.596], [-10.041, 3.467, 8.662], [-4.066, -0.019, 11.018], [-2.01, 3.485, 11.023], [-8.019, 0.001, 11.079], [-12.037, -0.003, 11.098], [-0.008, -0.005, 11.067], [-5.969, 3.45, 11.115], [-10.056, 3.461, 11.163], [-2.067, 1.142, 11.795], [-8.0, 4.61, 11.896], [-3.951, 4.654, 11.971], [-0.013, 4.604, 11.934], [-6.015, 1.112, 12.017], [-10.027, 1.105, 11.961], [-12.084, -2.306, 12.017], [-2.803, 0.959, 14.2], [-7.892, 4.496, 14.372], [-3.287, 4.97, 14.423], [-5.385, 2.869, 14.593], [-9.869, -0.286, 14.545], [-0.339, 6.325, 14.456], [-12.222, -1.945, 14.524], [-0.799, 3.042, 14.509], [-5.804, -0.384, 14.77], [-10.275, 2.894, 15.024], [-12.507, 0.732, 16.784], [-3.127, 0.548, 16.995], [-7.88, 4.032, 17.181], [-1.464, 4.822, 16.802], [-5.915, 1.414, 17.215], [-10.951, -1.935, 17.123], [-4.198, 4.086, 17.557], [-8.708, 0.696, 17.476], [-13.714, -2.806, 17.529], [-1.402, 2.907, 19.136], [-6.035, -0.766, 19.275], [-10.71, 2.766, 19.179], [-13.635, 1.893, 19.397], [-4.224, 1.83, 19.709], [-9.139, -1.505, 19.452], [-2.422, 6.238, 20.074], [-7.02, 2.747, 20.134], [-11.925, -0.645, 19.948], [-13.61, -2.963, 21.582], [-4.207, 4.014, 21.79], [-8.977, 0.568, 21.632], [-11.824, 1.589, 22.016], [-2.411, 1.467, 22.12], [-7.076, 5.088, 21.973], [-0.594, 3.966, 22.357], [-5.279, 0.522, 22.534], [-9.885, 4.029, 22.3], [-11.796, -0.782, 23.902], [-2.417, 6.148, 24.08], [-7.007, 2.87, 24.099], [-9.826, 1.867, 24.391], [-0.533, 1.706, 24.43], [-5.237, 5.328, 24.726], [-12.798, 2.663, 24.814], [-3.385, 2.807, 24.914], [-8.099, -0.667, 24.786]]}}, {"contact_face": "(100)", "contact_strains_percent": [4.6, -6.0], "area_angstrom2": 83.7, "formula": "Au14Ge96Pb24", "electron_barrier_eV": 0.66, "hole_barrier_eV": -0.01, "interface_energy_J_per_m2": 0.52, "k_mesh": [4, 2, 1], "largest_force_eV_per_angstrom": 0.072, "relaxation_settled": true, "thickest_mixed_layer_angstrom": 0.0, "contact_atoms": 38, "contact_atoms_over_3.6_angstrom_from_the_semiconductors": 24, "structure_from_the_learned_potential": {"lattice_angstrom": [[0.0, 6.951, 0.0], [-12.04, 0.0, 0.0], [-0.9, 2.327, 38.801]], "species": ["Pb", "Pb", "Pb", "Pb", "Pb", "Pb", "Pb", "Pb", "Au", "Au", "Au", "Ge", "Ge", "Ge", "Ge", "Ge", "Ge", "Ge", "Ge", "Ge", "Ge", "Ge", "Ge", "Ge", "Ge", "Ge", "Ge", "Ge", "Ge", "Ge", "Ge", "Ge", "Ge", "Ge", "Ge", "Ge", "Ge", "Ge", "Ge", "Ge", "Ge", "Ge", "Ge", "Ge", "Ge", "Ge", "Ge", "Ge", "Ge", "Ge", "Ge", "Ge", "Ge", "Ge", "Ge", "Ge", "Ge", "Ge", "Ge", "Ge", "Ge", "Ge", "Ge", "Ge", "Ge", "Ge", "Ge", "Ge", "Ge", "Ge", "Ge", "Ge", "Ge", "Ge", "Ge", "Ge", "Ge", "Ge", "Ge", "Ge", "Ge", "Ge", "Ge", "Ge", "Ge", "Ge", "Ge", "Ge", "Ge", "Ge", "Ge", "Ge", "Ge", "Ge", "Ge", "Ge", "Ge", "Ge", "Ge", "Ge", "Ge", "Ge", "Ge", "Ge", "Ge", "Ge", "Ge", "Au", "Au", "Au", "Pb", "Pb", "Pb", "Pb", "Pb", "Pb", "Pb", "Pb", "Au", "Au", "Au", "Au", "Pb", "Pb", "Pb", "Pb", "Pb", "Pb", "Pb", "Pb", "Au", "Au", "Au", "Au"], "cartesian_positions_angstrom": [[-1.554, 3.384, -16.606], [-10.512, 1.268, -16.573], [-7.341, 3.502, -16.206], [-4.68, 1.11, -16.244], [-4.569, 4.879, -14.861], [-7.445, 6.72, -14.84], [-1.647, 6.757, -14.747], [-10.419, 4.795, -14.686], [-12.063, 2.308, -14.304], [-3.028, 2.468, -14.277], [-9.011, 2.162, -14.263], [-5.99, 5.812, -12.137], [-1.976, 5.782, -12.005], [-10.032, 5.775, -11.961], [-3.953, 2.301, -11.969], [-8.092, 2.304, -11.947], [-12.017, 2.326, -11.833], [-6.02, 3.484, -11.24], [-3.998, 6.93, -11.137], [-7.999, 6.924, -11.118], [-12.031, 6.933, -11.069], [-2.002, 3.493, -11.054], [-10.021, 3.5, -10.988], [-6.016, 3.474, -8.714], [-4.015, 6.95, -8.652], [-8.012, 6.938, -8.637], [-12.032, 6.951, -8.606], [-2.007, 3.494, -8.595], [-10.024, 3.479, -8.553], [-6.015, 1.167, -7.806], [-4.031, 4.638, -7.798], [-2.009, 1.162, -7.792], [-8.0, 4.629, -7.788], [-10.018, 1.147, -7.78], [-12.038, 4.641, -7.766], [-6.02, 1.158, -5.325], [-8.027, 4.634, -5.325], [-2.007, 1.158, -5.325], [-4.013, 4.634, -5.325], [-10.033, 1.158, -5.325], [0.0, 4.634, -5.325], [-4.013, 2.317, -4.506], [-6.02, 5.793, -4.506], [0.0, 2.317, -4.506], [-2.007, 5.793, -4.506], [-8.027, 2.317, -4.506], [-10.033, 5.793, -4.506], [-4.013, 2.317, -2.048], [-6.02, 5.793, -2.048], [0.0, 2.317, -2.048], [-2.007, 5.793, -2.048], [-8.027, 2.317, -2.048], [-10.033, 5.793, -2.048], [-2.007, 3.476, -1.229], [-4.013, 6.951, -1.229], [-10.033, 3.476, -1.229], [0.0, 6.951, -1.229], [-6.02, 3.476, -1.229], [-8.027, 6.951, -1.229], [-2.007, 3.476, 1.229], [-4.013, 6.951, 1.229], [-10.033, 3.476, 1.229], [0.0, 6.951, 1.229], [-6.02, 3.476, 1.229], [-8.027, 6.951, 1.229], [0.0, 4.634, 2.048], [-2.007, 1.158, 2.048], [-8.027, 4.634, 2.048], [-10.033, 1.158, 2.048], [-4.013, 4.634, 2.048], [-6.02, 1.158, 2.048], [0.0, 4.634, 4.506], [-2.007, 1.158, 4.506], [-8.027, 4.634, 4.506], [-10.033, 1.158, 4.506], [-4.013, 4.634, 4.506], [-6.02, 1.158, 4.506], [-10.033, 5.793, 5.325], [0.0, 2.317, 5.325], [-6.02, 5.793, 5.325], [-8.027, 2.317, 5.325], [-2.007, 5.793, 5.325], [-4.013, 2.317, 5.325], [-10.041, 5.786, 7.766], [-8.024, 2.327, 7.78], [-6.002, 5.796, 7.787], [-0.015, 2.316, 7.792], [-2.035, 5.792, 7.798], [-4.021, 2.306, 7.806], [-8.027, 6.946, 8.555], [-0.01, 6.934, 8.595], [-10.038, 3.476, 8.605], [-6.02, 3.487, 8.633], [-2.024, 3.479, 8.649], [-4.022, 6.952, 8.718], [-8.029, 6.924, 10.99], [-0.007, 6.936, 11.055], [-10.047, 3.494, 11.067], [-6.024, 3.501, 11.111], [-2.025, 3.501, 11.132], [-4.035, 6.942, 11.246], [-10.022, 1.149, 11.833], [-6.106, 1.172, 11.949], [-1.964, 1.178, 11.955], [-8.054, 4.652, 11.963], [-12.039, 4.642, 11.989], [-4.023, 4.608, 12.135], [-6.982, 1.346, 14.275], [-1.026, 1.035, 14.259], [-9.967, 1.159, 14.303], [-8.357, 5.602, 14.724], [-11.639, 3.631, 14.705], [-5.397, 3.737, 14.841], [-2.536, 5.58, 14.869], [-5.343, -0.049, 16.234], [-2.686, 2.338, 16.237], [-8.454, 2.22, 16.613], [-11.541, 0.109, 16.547], [-10.026, 4.612, 17.103], [-3.974, 4.685, 17.676], [-0.984, 4.538, 17.307], [-6.981, 4.696, 17.438], [-11.425, 2.371, 18.86], [-5.481, 2.205, 18.687], [-2.441, 0.111, 18.746], [-8.5, -0.049, 18.862], [-2.402, 3.43, 19.952], [-8.476, 3.591, 20.061], [-11.521, 5.849, 19.913], [-5.428, 5.687, 20.13], [-0.875, 1.139, 21.677], [-6.956, 1.213, 21.138], [-3.94, 1.231, 21.362], [-9.938, 1.07, 21.496]]}, "structure_relaxed_in_r2scan": {"lattice_angstrom": [[0.0, 6.951, 0.0], [-12.04, 0.0, 0.0], [-1.185, 2.348, 38.531]], "species": ["Pb", "Pb", "Pb", "Pb", "Pb", "Pb", "Pb", "Pb", "Au", "Au", "Au", "Ge", "Ge", "Ge", "Ge", "Ge", "Ge", "Ge", "Ge", "Ge", "Ge", "Ge", "Ge", "Ge", "Ge", "Ge", "Ge", "Ge", "Ge", "Ge", "Ge", "Ge", "Ge", "Ge", "Ge", "Ge", "Ge", "Ge", "Ge", "Ge", "Ge", "Ge", "Ge", "Ge", "Ge", "Ge", "Ge", "Ge", "Ge", "Ge", "Ge", "Ge", "Ge", "Ge", "Ge", "Ge", "Ge", "Ge", "Ge", "Ge", "Ge", "Ge", "Ge", "Ge", "Ge", "Ge", "Ge", "Ge", "Ge", "Ge", "Ge", "Ge", "Ge", "Ge", "Ge", "Ge", "Ge", "Ge", "Ge", "Ge", "Ge", "Ge", "Ge", "Ge", "Ge", "Ge", "Ge", "Ge", "Ge", "Ge", "Ge", "Ge", "Ge", "Ge", "Ge", "Ge", "Ge", "Ge", "Ge", "Ge", "Ge", "Ge", "Ge", "Ge", "Ge", "Ge", "Ge", "Au", "Au", "Au", "Pb", "Pb", "Pb", "Pb", "Pb", "Pb", "Pb", "Pb", "Au", "Au", "Au", "Au", "Pb", "Pb", "Pb", "Pb", "Pb", "Pb", "Pb", "Pb", "Au", "Au", "Au", "Au"], "cartesian_positions_angstrom": [[-1.485, 3.325, -16.552], [-10.497, 1.234, -16.472], [-7.213, 3.38, -16.111], [-4.578, 1.188, -16.274], [-4.415, 4.916, -14.761], [-7.328, 6.692, -14.72], [-1.451, 6.728, -14.627], [-10.312, 4.81, -14.536], [-12.028, 2.37, -14.25], [-3.003, 2.433, -14.223], [-8.946, 2.096, -14.218], [-6.061, 5.849, -12.054], [-2.026, 5.806, -11.929], [-10.08, 5.817, -11.851], [-3.988, 2.328, -11.938], [-8.128, 2.343, -11.882], [-12.046, 2.368, -11.781], [-6.05, 3.503, -11.23], [-4.044, 6.964, -11.126], [-8.047, 6.966, -11.071], [-12.086, 6.974, -11.039], [-2.036, 3.507, -11.031], [-10.058, 3.524, -10.952], [-6.026, 3.492, -8.7], [-4.035, 6.961, -8.636], [-8.033, 6.958, -8.595], [-12.056, 6.972, -8.575], [-2.021, 3.51, -8.572], [-10.04, 3.497, -8.522], [-6.026, 1.183, -7.81], [-4.042, 4.647, -7.798], [-2.033, 1.174, -7.793], [-8.009, 4.639, -7.787], [-10.04, 1.162, -7.776], [-12.054, 4.655, -7.765], [-6.02, 1.158, -5.325], [-8.027, 4.634, -5.325], [-2.007, 1.158, -5.325], [-4.013, 4.634, -5.325], [-10.033, 1.158, -5.325], [0.0, 4.634, -5.325], [-4.013, 2.317, -4.506], [-6.02, 5.793, -4.506], [0.0, 2.317, -4.506], [-2.007, 5.793, -4.506], [-8.027, 2.317, -4.506], [-10.033, 5.793, -4.506], [-4.013, 2.317, -2.048], [-6.02, 5.793, -2.048], [0.0, 2.317, -2.048], [-2.007, 5.793, -2.048], [-8.027, 2.317, -2.048], [-10.033, 5.793, -2.048], [-2.007, 3.476, -1.229], [-4.013, 6.951, -1.229], [-10.033, 3.476, -1.229], [0.0, 6.951, -1.229], [-6.02, 3.476, -1.229], [-8.027, 6.951, -1.229], [-2.007, 3.476, 1.229], [-4.013, 6.951, 1.229], [-10.033, 3.476, 1.229], [0.0, 6.951, 1.229], [-6.02, 3.476, 1.229], [-8.027, 6.951, 1.229], [0.0, 4.634, 2.048], [-2.007, 1.158, 2.048], [-8.027, 4.634, 2.048], [-10.033, 1.158, 2.048], [-4.013, 4.634, 2.048], [-6.02, 1.158, 2.048], [0.0, 4.634, 4.506], [-2.007, 1.158, 4.506], [-8.027, 4.634, 4.506], [-10.033, 1.158, 4.506], [-4.013, 4.634, 4.506], [-6.02, 1.158, 4.506], [-10.033, 5.793, 5.325], [0.0, 2.317, 5.325], [-6.02, 5.793, 5.325], [-8.027, 2.317, 5.325], [-2.007, 5.793, 5.325], [-4.013, 2.317, 5.325], [-10.022, 5.781, 7.767], [-7.999, 2.317, 7.784], [-5.983, 5.792, 7.794], [0.005, 2.308, 7.793], [-2.01, 5.789, 7.8], [-3.996, 2.302, 7.811], [-8.009, 6.934, 8.546], [0.015, 6.926, 8.58], [-10.013, 3.465, 8.569], [-5.993, 3.479, 8.624], [-1.998, 3.472, 8.628], [-3.994, 6.944, 8.694], [-7.996, 6.915, 10.987], [0.032, 6.946, 11.047], [-9.995, 3.472, 11.027], [-5.983, 3.478, 11.114], [-1.981, 3.477, 11.116], [-3.996, 6.936, 11.215], [-9.98, 1.142, 11.799], [-6.058, 1.144, 11.908], [-1.936, 1.158, 11.927], [-8.013, 4.628, 11.918], [-11.983, 4.627, 11.882], [-3.973, 4.607, 12.073], [-6.875, 1.321, 14.244], [-1.05, 0.967, 14.251], [-9.946, 1.207, 14.268], [-8.416, 5.614, 14.631], [-11.702, 3.626, 14.554], [-5.453, 3.793, 14.794], [-2.528, 5.495, 14.753], [-5.337, 0.064, 16.328], [-2.698, 2.265, 16.19], [-8.418, 2.186, 16.55], [-11.486, 0.099, 16.484], [-10.074, 4.519, 16.888], [-3.974, 4.653, 17.351], [-0.936, 4.453, 17.232], [-7.092, 4.782, 17.298], [-11.463, 2.267, 18.878], [-5.567, 2.264, 18.824], [-2.5, 0.047, 18.75], [-8.543, 0.002, 18.911], [-2.515, 3.435, 19.662], [-8.546, 3.541, 19.816], [-11.577, 5.729, 19.663], [-5.496, 5.744, 19.765], [-0.987, 1.036, 21.529], [-7.113, 1.148, 21.225], [-4.02, 1.294, 21.312], [-10.125, 0.988, 21.398]]}}, {"contact_face": "(110)", "contact_strains_percent": [6.5, 1.6], "area_angstrom2": 97.6, "formula": "Au22Ge112Pb36", "electron_barrier_eV": 0.71, "hole_barrier_eV": -0.06, "interface_energy_J_per_m2": 0.55, "k_mesh": [4, 4, 1], "largest_force_eV_per_angstrom": 0.057, "relaxation_settled": true, "thickest_mixed_layer_angstrom": 0.0, "contact_atoms": 58, "contact_atoms_over_3.6_angstrom_from_the_semiconductors": 44, "structure_from_the_learned_potential": {"lattice_angstrom": [[-2.007, 10.427, 0.0], [-8.027, -6.951, 0.0], [2.227, -2.093, 42.874]], "species": ["Pb", "Pb", "Pb", "Pb", "Pb", "Pb", "Pb", "Pb", "Pb", "Au", "Au", "Au", "Au", "Ge", "Ge", "Ge", "Ge", "Ge", "Ge", "Ge", "Ge", "Ge", "Ge", "Ge", "Ge", "Ge", "Ge", "Ge", "Ge", "Ge", "Ge", "Ge", "Ge", "Ge", "Ge", "Ge", "Ge", "Ge", "Ge", "Ge", "Ge", "Ge", "Ge", "Ge", "Ge", "Ge", "Ge", "Ge", "Ge", "Ge", "Ge", "Ge", "Ge", "Ge", "Ge", "Ge", "Ge", "Ge", "Ge", "Ge", "Ge", "Ge", "Ge", "Ge", "Ge", "Ge", "Ge", "Ge", "Ge", "Ge", "Ge", "Ge", "Ge", "Ge", "Ge", "Ge", "Ge", "Ge", "Ge", "Ge", "Ge", "Ge", "Ge", "Ge", "Ge", "Ge", "Ge", "Ge", "Ge", "Ge", "Ge", "Ge", "Ge", "Ge", "Ge", "Ge", "Ge", "Ge", "Ge", "Ge", "Ge", "Ge", "Ge", "Ge", "Ge", "Ge", "Ge", "Ge", "Ge", "Ge", "Ge", "Ge", "Ge", "Ge", "Ge", "Ge", "Ge", "Ge", "Ge", "Ge", "Ge", "Ge", "Ge", "Ge", "Ge", "Au", "Au", "Au", "Au", "Au", "Au", "Pb", "Pb", "Pb", "Pb", "Pb", "Pb", "Pb", "Pb", "Pb", "Pb", "Pb", "Pb", "Au", "Au", "Au", "Au", "Au", "Au", "Pb", "Pb", "Pb", "Pb", "Pb", "Pb", "Pb", "Pb", "Pb", "Pb", "Pb", "Pb", "Au", "Au", "Au", "Au", "Au", "Au", "Pb", "Pb", "Pb"], "cartesian_positions_angstrom": [[-1.608, 1.06, -16.701], [-5.388, 5.419, -16.37], [-6.882, -3.294, -16.441], [-5.08, 2.193, -16.377], [-7.604, -0.033, -16.07], [-2.888, 7.58, -16.102], [-1.974, 4.66, -14.673], [-8.697, 3.219, -14.59], [-4.621, -1.392, -14.508], [-1.735, -0.699, -14.377], [-5.223, -4.376, -14.288], [-8.221, -4.687, -14.279], [-3.163, 1.927, -14.29], [-6.103, 5.795, -12.055], [-2.006, 5.716, -12.028], [-8.048, 2.35, -11.986], [-5.945, -1.161, -11.981], [-3.951, 2.287, -11.957], [-1.977, -1.12, -11.931], [-8.041, -4.613, -11.81], [-8.022, -0.011, -11.233], [-4.029, 6.926, -11.241], [-5.999, 3.474, -11.192], [-6.009, -3.45, -11.034], [-3.995, 0.005, -11.022], [-10.011, 3.48, -11.005], [-2.03, 3.484, -10.982], [-8.02, 0.005, -8.708], [-4.018, 6.944, -8.717], [-6.007, 3.476, -8.687], [-6.015, -3.467, -8.583], [-4.008, 0.002, -8.577], [-10.026, 3.468, -8.563], [-2.006, 3.489, -8.55], [-2.009, 8.082, -7.806], [-6.03, 1.167, -7.802], [-4.026, 4.649, -7.792], [-8.004, 4.629, -7.786], [-3.994, -2.324, -7.785], [-8.018, -2.291, -7.781], [-2.002, 1.162, -7.762], [-8.027, -2.317, -5.325], [-2.007, 8.11, -5.325], [-6.02, 1.158, -5.325], [-8.027, 4.634, -5.325], [-2.007, 1.158, -5.325], [-4.013, 4.634, -5.325], [-4.013, -2.317, -5.325], [-6.02, -1.158, -4.506], [-8.027, 2.317, -4.506], [-4.013, 2.317, -4.506], [-6.02, 5.793, -4.506], [-8.027, -4.634, -4.506], [-2.007, 5.793, -4.506], [-2.007, -1.158, -4.506], [-6.02, -1.158, -2.048], [-8.027, 2.317, -2.048], [-4.013, 2.317, -2.048], [-6.02, 5.793, -2.048], [-8.027, -4.634, -2.048], [-2.007, 5.793, -2.048], [-2.007, -1.158, -2.048], [-4.013, -0.0, -1.229], [-6.02, 3.476, -1.229], [-2.007, 3.476, -1.229], [-4.013, 6.951, -1.229], [-6.02, -3.476, -1.229], [-8.027, -0.0, -1.229], [-2.007, 10.427, -1.229], [-4.013, -0.0, 1.229], [-6.02, 3.476, 1.229], [-2.007, 3.476, 1.229], [-4.013, 6.951, 1.229], [-6.02, -3.476, 1.229], [-8.027, -0.0, 1.229], [-0.0, -0.0, 1.229], [-2.007, 1.158, 2.048], [-4.013, 4.634, 2.048], [-8.027, -2.317, 2.048], [-2.007, 8.11, 2.048], [-4.013, -2.317, 2.048], [-6.02, 1.158, 2.048], [-8.027, 4.634, 2.048], [-2.007, 1.158, 4.506], [-4.013, 4.634, 4.506], [-8.027, -2.317, 4.506], [-2.007, 8.11, 4.506], [-4.013, -2.317, 4.506], [-6.02, 1.158, 4.506], [-8.027, 4.634, 4.506], [-8.027, -4.634, 5.325], [-2.007, 5.793, 5.325], [-6.02, -1.158, 5.325], [-8.027, 2.317, 5.325], [-2.007, -1.158, 5.325], [-4.013, 2.317, 5.325], [-6.02, 5.793, 5.325], [-6.029, -1.18, 7.784], [-4.005, 2.328, 7.784], [-8.048, 2.329, 7.787], [-2.028, 5.791, 7.785], [-2.002, -1.171, 7.785], [-6.018, 5.807, 7.788], [-8.031, -4.64, 7.797], [-4.014, -0.004, 8.561], [-8.042, -0.003, 8.57], [-6.027, 3.485, 8.582], [-1.997, 3.486, 8.652], [-0.025, 0.002, 8.667], [-4.016, 6.954, 8.676], [-6.024, -3.497, 8.658], [-8.031, -0.017, 11.011], [-4.011, 0.006, 11.0], [-6.042, 3.48, 11.03], [-1.989, 3.506, 11.133], [-0.042, 0.008, 11.158], [-6.023, -3.515, 11.144], [-4.011, 6.955, 11.173], [-6.025, 1.153, 11.779], [-1.952, 8.1, 11.986], [-4.042, -2.272, 11.946], [-4.05, 4.598, 11.957], [-2.087, 1.192, 11.987], [-8.029, 4.567, 12.014], [-7.983, -2.279, 11.997], [-2.899, 1.599, 14.319], [-9.384, 1.107, 14.412], [-4.356, -1.762, 14.357], [-8.102, 3.765, 14.383], [-7.302, -1.917, 14.38], [-4.296, 4.165, 14.389], [-6.113, 1.078, 14.541], [-4.029, 7.008, 14.825], [-8.14, -4.659, 14.959], [-6.341, 4.727, 16.49], [-2.934, -0.306, 16.528], [-9.4, 2.692, 16.845], [-8.942, -0.98, 16.585], [-5.664, -2.665, 16.768], [-3.039, 3.267, 16.823], [-4.011, 6.994, 18.176], [-5.981, 1.185, 17.929], [-8.047, -4.687, 18.4], [-1.948, 4.733, 19.317], [-4.34, -1.135, 19.07], [-7.622, 3.495, 19.045], [-4.816, 4.2, 19.109], [-7.244, -1.446, 19.036], [-1.337, -0.553, 19.113], [-3.125, 1.699, 19.909], [-4.997, -4.058, 19.916], [-9.086, 0.853, 19.884], [-3.656, 5.473, 21.656], [-5.887, -0.449, 21.634], [-7.656, -6.44, 21.557], [-8.262, -3.023, 21.654], [-2.555, -1.813, 21.538], [-6.151, 2.832, 21.572], [-9.029, 0.688, 23.266], [-3.04, 1.822, 23.233], [-5.041, -3.966, 23.224], [-7.091, -1.645, 24.285], [-1.314, -0.555, 23.935], [-4.842, 4.164, 24.15], [-1.93, 4.78, 24.065], [-4.214, -1.22, 24.129], [-7.738, 3.567, 23.968], [-8.038, -4.716, 24.791], [-4.029, 7.053, 25.04], [-5.954, 1.212, 25.021]]}, "structure_relaxed_in_r2scan": {"lattice_angstrom": [[-2.007, 10.427, 0.0], [-8.027, -6.951, 0.0], [2.261, -2.03, 42.761]], "species": ["Pb", "Pb", "Pb", "Pb", "Pb", "Pb", "Pb", "Pb", "Pb", "Au", "Au", "Au", "Au", "Ge", "Ge", "Ge", "Ge", "Ge", "Ge", "Ge", "Ge", "Ge", "Ge", "Ge", "Ge", "Ge", "Ge", "Ge", "Ge", "Ge", "Ge", "Ge", "Ge", "Ge", "Ge", "Ge", "Ge", "Ge", "Ge", "Ge", "Ge", "Ge", "Ge", "Ge", "Ge", "Ge", "Ge", "Ge", "Ge", "Ge", "Ge", "Ge", "Ge", "Ge", "Ge", "Ge", "Ge", "Ge", "Ge", "Ge", "Ge", "Ge", "Ge", "Ge", "Ge", "Ge", "Ge", "Ge", "Ge", "Ge", "Ge", "Ge", "Ge", "Ge", "Ge", "Ge", "Ge", "Ge", "Ge", "Ge", "Ge", "Ge", "Ge", "Ge", "Ge", "Ge", "Ge", "Ge", "Ge", "Ge", "Ge", "Ge", "Ge", "Ge", "Ge", "Ge", "Ge", "Ge", "Ge", "Ge", "Ge", "Ge", "Ge", "Ge", "Ge", "Ge", "Ge", "Ge", "Ge", "Ge", "Ge", "Ge", "Ge", "Ge", "Ge", "Ge", "Ge", "Ge", "Ge", "Ge", "Ge", "Ge", "Ge", "Ge", "Ge", "Au", "Au", "Au", "Au", "Au", "Au", "Pb", "Pb", "Pb", "Pb", "Pb", "Pb", "Pb", "Pb", "Pb", "Pb", "Pb", "Pb", "Au", "Au", "Au", "Au", "Au", "Au", "Pb", "Pb", "Pb", "Pb", "Pb", "Pb", "Pb", "Pb", "Pb", "Pb", "Pb", "Pb", "Au", "Au", "Au", "Au", "Au", "Au", "Pb", "Pb", "Pb"], "cartesian_positions_angstrom": [[-1.581, 1.041, -16.621], [-5.398, 5.377, -16.304], [-6.872, -3.261, -16.433], [-5.03, 2.135, -16.339], [-7.603, -0.047, -16.095], [-2.873, 7.611, -16.13], [-2.082, 4.622, -14.634], [-8.789, 3.279, -14.515], [-4.631, -1.392, -14.481], [-1.759, -0.741, -14.342], [-5.22, -4.334, -14.232], [-8.192, -4.574, -14.254], [-3.143, 1.886, -14.215], [-6.092, 5.796, -12.008], [-2.016, 5.731, -11.987], [-8.046, 2.337, -11.951], [-5.958, -1.159, -11.932], [-3.95, 2.3, -11.897], [-1.985, -1.123, -11.889], [-8.04, -4.612, -11.775], [-8.029, -0.015, -11.215], [-4.033, 6.932, -11.218], [-6.004, 3.47, -11.183], [-6.01, -3.454, -11.022], [-4.0, 0.006, -11.013], [-10.009, 3.475, -11.001], [-2.017, 3.495, -10.967], [-8.02, -0.001, -8.692], [-4.021, 6.94, -8.697], [-6.009, 3.474, -8.675], [-6.02, -3.469, -8.569], [-4.01, -0.001, -8.565], [-10.028, 3.469, -8.555], [-2.006, 3.487, -8.535], [-2.01, 8.081, -7.816], [-6.029, 1.164, -7.809], [-4.028, 4.644, -7.796], [-8.005, 4.628, -7.791], [-3.996, -2.328, -7.788], [-8.02, -2.297, -7.783], [-2.003, 1.16, -7.766], [-8.027, -2.317, -5.325], [-2.007, 8.11, -5.325], [-6.02, 1.158, -5.325], [-8.027, 4.634, -5.325], [-2.007, 1.158, -5.325], [-4.013, 4.634, -5.325], [-4.013, -2.317, -5.325], [-6.02, -1.158, -4.506], [-8.027, 2.317, -4.506], [-4.013, 2.317, -4.506], [-6.02, 5.793, -4.506], [-8.027, -4.634, -4.506], [-2.007, 5.793, -4.506], [-2.007, -1.158, -4.506], [-6.02, -1.158, -2.048], [-8.027, 2.317, -2.048], [-4.013, 2.317, -2.048], [-6.02, 5.793, -2.048], [-8.027, -4.634, -2.048], [-2.007, 5.793, -2.048], [-2.007, -1.158, -2.048], [-4.013, 0.0, -1.229], [-6.02, 3.476, -1.229], [-2.007, 3.476, -1.229], [-4.013, 6.951, -1.229], [-6.02, -3.476, -1.229], [-8.027, 0.0, -1.229], [-2.007, 10.427, -1.229], [-4.013, 0.0, 1.229], [-6.02, 3.476, 1.229], [-2.007, 3.476, 1.229], [-4.013, 6.951, 1.229], [-6.02, -3.476, 1.229], [-8.027, 0.0, 1.229], [0.0, 0.0, 1.229], [-2.007, 1.158, 2.048], [-4.013, 4.634, 2.048], [-8.027, -2.317, 2.048], [-2.007, 8.11, 2.048], [-4.013, -2.317, 2.048], [-6.02, 1.158, 2.048], [-8.027, 4.634, 2.048], [-2.007, 1.158, 4.506], [-4.013, 4.634, 4.506], [-8.027, -2.317, 4.506], [-2.007, 8.11, 4.506], [-4.013, -2.317, 4.506], [-6.02, 1.158, 4.506], [-8.027, 4.634, 4.506], [-8.027, -4.634, 5.325], [-2.007, 5.793, 5.325], [-6.02, -1.158, 5.325], [-8.027, 2.317, 5.325], [-2.007, -1.158, 5.325], [-4.013, 2.317, 5.325], [-6.02, 5.793, 5.325], [-6.023, -1.18, 7.793], [-4.002, 2.332, 7.793], [-8.052, 2.328, 7.796], [-2.022, 5.791, 7.793], [-2.003, -1.165, 7.791], [-6.015, 5.803, 7.795], [-8.03, -4.635, 7.804], [-4.013, 0.002, 8.568], [-8.034, -0.003, 8.571], [-6.028, 3.481, 8.578], [-1.994, 3.488, 8.656], [-0.026, 0.007, 8.664], [-4.013, 6.958, 8.659], [-6.017, -3.5, 8.652], [-8.021, -0.008, 11.027], [-4.014, 0.01, 11.023], [-6.026, 3.488, 11.038], [-1.979, 3.507, 11.144], [-0.033, 0.012, 11.161], [-6.012, -3.507, 11.137], [-4.015, 6.961, 11.155], [-6.02, 1.168, 11.785], [-1.958, 8.098, 11.948], [-4.033, -2.271, 11.934], [-4.036, 4.618, 11.932], [-2.075, 1.188, 11.971], [-8.019, 4.582, 11.972], [-7.969, -2.281, 11.974], [-2.883, 1.583, 14.316], [-9.353, 1.051, 14.366], [-4.347, -1.735, 14.355], [-8.102, 3.796, 14.358], [-7.289, -1.912, 14.362], [-4.278, 4.171, 14.366], [-6.117, 1.091, 14.56], [-4.032, 7.018, 14.8], [-8.135, -4.633, 14.904], [-6.365, 4.689, 16.49], [-2.908, -0.294, 16.544], [-9.376, 2.626, 16.798], [-8.87, -0.956, 16.579], [-5.634, -2.69, 16.753], [-3.118, 3.264, 16.804], [-4.014, 7.023, 18.188], [-6.083, 1.148, 17.888], [-8.058, -4.693, 18.357], [-1.985, 4.744, 19.198], [-4.317, -1.146, 19.021], [-7.701, 3.489, 19.055], [-4.879, 4.209, 19.148], [-7.23, -1.465, 19.082], [-1.233, -0.535, 19.121], [-3.169, 1.652, 19.792], [-5.004, -4.07, 19.857], [-9.082, 0.836, 19.881], [-3.658, 5.392, 21.633], [-5.836, -0.408, 21.558], [-7.725, -6.348, 21.533], [-8.292, -3.018, 21.565], [-2.49, -1.844, 21.474], [-6.22, 2.856, 21.568], [-8.989, 0.639, 23.256], [-3.046, 1.768, 23.173], [-5.025, -3.914, 23.256], [-7.039, -1.668, 24.107], [-1.239, -0.582, 23.895], [-4.834, 4.069, 24.134], [-1.927, 4.771, 24.03], [-4.159, -1.139, 24.041], [-7.771, 3.607, 23.949], [-8.047, -4.684, 24.772], [-4.029, 7.044, 24.952], [-5.986, 1.21, 25.024]]}}], "notes_on_the_results": {"notes": ["at hole barriers under 0.02 eV the Fermi level is inside r²SCAN's own valence band, whose holes may hold the barrier up"]}, "run_times": ["structure search with the learned potential PET-MAD, 4 runs (134 to 177 atoms): 374 to 818 s each on 16 vCPUs (AMD EPYC, Intel Xeon).", "r²SCAN relaxation in our DFT code (177 atoms): 200 s on 60 vCPUs (AMD EPYC).", "r²SCAN single point in our DFT code (177 atoms): 719 s on 60 vCPUs (Intel Xeon).", "r²SCAN relaxation in our DFT code (134 atoms): 306 s on 16 vCPUs (AMD EPYC).", "r²SCAN single point in our DFT code (134 atoms): 190 s on 16 vCPUs (AMD EPYC).", "structure search with the learned potential PET-MAD (170 atoms): 744 s on 16 vCPUs (Intel Xeon).", "r²SCAN relaxation of a contact's cell in our DFT code (170 atoms): 143 s on 32 vCPUs (AMD EPYC).", "r²SCAN single point of a contact's cell in our DFT code (170 atoms): 633 s on 60 vCPUs (Intel Xeon).", "r²SCAN single point of the bulk semiconductor in our DFT code (2 atoms): 5 s on 16 vCPUs (Intel Xeon).", "r²SCAN single points of the bulk references in our DFT code (2 atoms): 3 s on 16 vCPUs (AMD EPYC).", "r²SCAN single points of the bulk references in our DFT code, 3 runs (1 to 6 atoms): 4 to 10 s each on 8 vCPUs (AMD EPYC, Intel Xeon)."]}